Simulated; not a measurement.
{"step": "SiI* + H* → HI* + Si*", "face": "CoSi(100)", "about": "Part of a network of reactions for the thermal atomic layer deposition of CoSi on itself. The slab was cut from the crystal at rev-vdW-DF2's lattice (a = 4.419 Å), and is 7.5 Å thick, with its lowest 50% of atoms held and Co and Si outermost. In rev-vdW-DF2 it had the lowest surface energy, by only 1 to 3%, of 29 endings of 6 low-index faces that aren't polar, each in its smallest cell, at chemical potentials midway between those of the film's equilibria with its two neighbouring solids. In rev-vdW-DF2's tests of this slab with Cl, CO and an adatom, a finer k-mesh than the energies' moved an energy of adsorption by up to 0.008 eV (0.5%), a wider cell (where the site was the same) by 0.005 eV (0.3%), and more held layers by 0.01 eV (0.7%), where the percentages are of those energies' mean size. The clean slab has no moment in rev-vdW-DF2, but r²SCAN+rVV10 has a magnetic state that is 20 meV an atom lower, which isn't used.", "method": "Plane-wave PAW DFT in our DFT code. rev-vdW-DF2 made the structures and vibrations, from starts that learned potentials proposed, and r²SCAN+rVV10, optB88-vdW and RPBE are single points on those structures. optB88-vdW is close kin to rev-vdW-DF2, so their agreement shows little, and RPBE has no dispersion, so it binds large fragments too weakly. A star marks what is adsorbed. Each fragment is alone in its cell on a clean face, where a film that grows is crowded and rough. Energies are electronic, with no zero-point energy unless they say so. The slab is Co48Si48, with its lowest 48 atoms held, in a cell of 1.17 nm² by 22.5 Å, with a dipole correction. Its k-mesh is 2×2 shifted for structures and 3×3 for energies, which are extrapolated from a Gaussian smearing of 0.2 eV. Each energy had a search for lower electronic states. rev-vdW-DF2's also tested for a magnet, and the other methods have spin only where it found one. Wavenumbers are with the slab held still, so by the reduced mass the stretch of a bond to one of its atoms is too low, by up to about half where that atom is much the lighter. Reactants and products are each at their lowest found, and apart, from runs that aren't among those timed here. Atoms count as bonded within 1.22 times the sum of their covalent radii plus 0.1 Å, and hollows of different stacking aren't told apart.", "search": "The learned potential PET-MAD began 36 scans and 80 guesses with the bonds half made, and refined the lowest. Another learned potential climbed from 32 copies of the lowest tops. DFT tried 3 of the lowest paths, and a lower one may exist. Moves between sites and conformers are taken to be faster than the step. One calculator jumped between all these structures, which is the likely cause of any warning on its trajectory's energy.", "known_errors": ["Against 15 barriers of small molecules on Ru, Rh, Ir and NiAl, derived from measurements (three are those of functionals that match molecular beams, one of them RPBE), the mean absolute error was 0.41 eV (46% of the mean size) in rev-vdW-DF2, 0.50 (55%) in r²SCAN+rVV10, 0.35 (39%) in optB88-vdW and 0.16 (18%) in RPBE. On average rev-vdW-DF2 put the 7 from the gas 0.56 eV (77%) too low, the 5 splittings on the surface 0.29 eV (31%) too low and the 3 recombinations 0.28 eV (22%) too high. In rev-vdW-DF2, 29 differences between them of over 0.2 eV (0.87 on average) were 58% off, and 86% had the right sign. So rev-vdW-DF2 missed our pass mark (0.2 eV and 25%, with differences under 50% off and 85% right in sign). RPBE met it. Trends between faces are barely tested. No measured case had a halogen, a precursor or a large ligand, or was on Mo or a silicide.", "A random 162 steps were searched again on PET-MAD alone, about three times as hard and from another seed. In rev-vdW-DF2 its top was over 0.1 eV lower (about 14% of a typical barrier) in 24, and that much higher in 11. Only 10 of the lower ones were converged saddles that lead to the products, and those were at most 0.5 eV lower.", "As a test of the program alone, VASP made r²SCAN+rVV10 single points on the same structures for 1099 steps of smaller fragments without spin. Its barriers differed from our DFT code's by a mean 0.004 eV (0.6% of their mean size), and by at most 0.03."], "outcome": "The top is a saddle that was converged on DFT's forces, with a negative curvature along its mode. DFT relaxations from its two sides gave the structures before and after it. Those could stop at 0.05 eV/Å, so either may be a shelf and no true minimum. The saddle's mode hardly changes the reacting Si–I or I–H distance, so it's mainly another motion, such as a turn, a slide or an approach to the slab.", "top_above_the_reactants_eV": {"rev-vdW-DF2": 1.15, "r²SCAN+rVV10": 1.2, "optB88-vdW": 1.15, "RPBE": 1.14, "range": "0.06 eV, 5% of their mean size (0.05 eV without RPBE)"}, "reaction_energy_eV": {"rev-vdW-DF2": 1.19, "r²SCAN+rVV10": 1.25, "optB88-vdW": 1.19, "RPBE": 1.11, "range": "0.14 eV, 12% of their mean size (0.06 eV without RPBE)", "signs": "agree"}, "rates": {"about": "By transition-state theory, at kT/h over the highest in free energy of the top and the two sides, with no tunnelling, diffusion or count of equivalent paths. Where two fragments meet, a constant is per site, and is to be multiplied by both coverages. The adsorbate's atoms vibrate harmonically on a rigid slab, with imaginary modes and those under 50 cm⁻¹ raised to that, which understates the entropy of what is loosely bound.", "°C": [200, 300, 400], "forward": {"rev-vdW-DF2_zero_point_change_to_the_top_eV": -0.03, "rev-vdW-DF2_prefactor_over_the_top_at_300_°C_per_s": "1.7e+13", "log10_rate_constant_per_s": {"rev-vdW-DF2": [1.0, 3.3, 4.8], "r²SCAN+rVV10": [0.4, 2.9, 4.5], "optB88-vdW": [1.0, 3.3, 4.8], "RPBE": [1.3, 3.4, 4.9], "range": [0.9, 0.5, 0.4], "range_without_RPBE": [0.6, 0.4, 0.3]}}, "backward": {"rev-vdW-DF2_zero_point_change_to_the_top_eV": -0.01, "rev-vdW-DF2_prefactor_over_the_top_at_300_°C_per_s": "3.8e+12", "log10_rate_constant_per_s": {"rev-vdW-DF2": [13.0, 13.1, 13.0], "r²SCAN+rVV10": [13.0, 13.1, 13.0], "optB88-vdW": [13.0, 13.0, 13.0], "RPBE": [12.4, 12.5, 12.5], "range": [0.6, 0.6, 0.5], "range_without_RPBE": [0.0, 0.1, 0.0]}}}, "in_rev-vdW-DF2": {"apart": {"SiI*": "Si to 2 Co and 3 Si; I to 1 Co", "H*": "H to 1 Co and 1 Si", "HI*": "I to 1 Co", "Si*": "Si to 3 Co and 2 Si"}, "along_the_path": {"before": {"eV_against_the_top_on_the_structures_mesh": -1.17, "parting_Si1–I2_Å": 2.89, "forming_I2–H3_Å": 3.61, "bonded": "Si to 2 Co and 3 Si; I to 1 Co; H to 1 Co and 1 Si"}, "top": {"eV_against_the_top_on_the_structures_mesh": 0.0, "parting_Si1–I2_Å": 3.97, "forming_I2–H3_Å": 1.66, "bonded": "Si to 2 Co and 2 Si; I to 1 Co"}, "after": {"eV_against_the_top_on_the_structures_mesh": -0.02, "parting_Si1–I2_Å": 3.98, "forming_I2–H3_Å": 1.66, "bonded": "Si to 2 Co and 2 Si; I to 1 Co"}}, "at_the_top": {"bonds_to_the_slab_Å": {"Si1–Co(s)": [2.38, 2.54], "Si1–Si(s)": [2.4, 2.45], "I2–Co(s)": [2.58]}, "own_bonds_Å": {"I2–H3": 1.66}, "bader_charge_e": 0.22, "bader_charges_e": {"Si1": 0.12, "I2": 0.15, "H3": -0.05}, "work_function_eV": {"clean": 4.79, "with_it": 4.51}, "d_band_centre_of_the_bonded_atoms_when_clean_eV": -1.15, "largest_move_of_a_slab_atom_Å": 0.24, "wavenumbers_cm-1": "64i 39 48 95 105 224 289 432 1952", "structure_Å": "Si1 0.00 0.00 1.24; I2 1.47 -3.44 2.57; H3 3.01 -2.81 2.56; Co(s) 0.50 -1.25 -0.91; Si(s) -0.57 1.05 -0.85; Si(s) 2.13 0.30 0.07; Co(s) -1.93 -0.61 -0.01; Co(s) 1.11 -3.79 0.05"}}, "notes": ["In rev-vdW-DF2, r²SCAN+rVV10, optB88-vdW the top lies below the reactants or the products, so the barrier is only the rise to the higher of those."], "run_times": ["a search for a fragment's poses with the learned potential PET-MAD (98 atoms): 263 s on 16 vCPUs (AMD EPYC).", "a search for a step's saddles with the learned potential PET-MAD (99 atoms): 2,995 s on 16 vCPUs (AMD EPYC).", "rev-vdW-DF2 search for a saddle and its ends in our DFT code, with the learned potential PET-MAD choosing the steps, 2 runs (99 atoms): 698 to 1,089 s each on 16 vCPUs (AMD EPYC).", "rev-vdW-DF2 relaxation of a slab in our DFT code (96 atoms): 26 s on 16 vCPUs (AMD EPYC).", "rev-vdW-DF2 single point on a slab in our DFT code, with a search for lower electronic states, 3 runs (96 to 99 atoms): 20 to 684 s each on 16 vCPUs (AMD EPYC).", "r²SCAN+rVV10 single point on a slab in our DFT code, with a search for lower electronic states, 2 runs (96 to 99 atoms): 140 to 212 s each on 16 vCPUs (AMD EPYC).", "optB88-vdW single point on a slab in our DFT code, with a search for lower electronic states, 2 runs (96 to 99 atoms): 38 to 99 s each on 16 vCPUs (AMD EPYC).", "RPBE single point on a slab in our DFT code, with a search for lower electronic states, 2 runs (96 to 99 atoms): 33 to 105 s each on 16 vCPUs (AMD EPYC, Intel Xeon).", "searches for saddles and their ends with a learned potential, and not DFT (99 atoms): 12 s on one shared H100.", "rev-vdW-DF2 force constants of an adsorbate by finite differences in our DFT code (99 atoms): 322 s on 16 vCPUs (AMD EPYC)."]}